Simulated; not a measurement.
{"formula": "ScZrTi2P2", "space_group": "I4mm", "property": "Bader charges", "method": {"name": "r²SCAN, with Bader's analysis of the density", "program": "our DFT code", "known_error": "In our tests on over 100 crystals, our DFT code's and VASP's mean charges of an element differed by 0.01 e in the median, and by about 0.3 e at most, in perchlorates, where our DFT code's match a calculation with all the electrons."}, "notes": ["Sites are numbered by element in the order of the structure's list, and are given only where an element's atoms differ by 0.05 e or more.", "A Bader charge is not an oxidation state: in a salt it's usually smaller, and in an alloy it also counts how the atoms share the space.", "Our own script averages the atoms' charges, and gives any maximum of the density on a bond between two like atoms of a non-metal or metalloid to those atoms.", "Electrons between the atoms, as in an electride, count as an atom's unless the density has a maximum there."], "caution": "The crystal's structure or ground state is in some doubt; see the notes after the results.", "values": {"mean_charges_e": {"Sc": 1.49, "Zr": 1.25, "Ti": 0.72, "P": -2.09}, "charges_of_unlike_sites_e": {"P1": -2.05, "P2": -2.13}, "mean_basin_volumes_Å3": {"Sc": 11.2, "Zr": 16.2, "Ti": 12.5, "P": 23.4}}, "structure": {"cell": {"a": 3.711, "c": 14.422}, "sites": [["Sc", "2a", 0, 0, 0], ["Zr", "2a", 0, 0, 0.3577], ["Ti", "4b", 0, 0.5, 0.1794], ["P", "2a", 0, 0, 0.5496], ["P", "2a", 0, 0, 0.8089]], "relaxed_in": "r²SCAN", "starting_structure": "a calculated one from the Open Quantum Materials Database"}, "ground_state": {"method": "r²SCAN", "program": "our DFT code", "energy_above_hull_meV_per_atom": 8, "magnetic_order": "antiferromagnetic", "kind_of_order_is_decided_in_this_method": false}, "notes_on_the_results": {"notes": ["The remaining notes are on the crystal's structure and ground state.", "The magnetic order is undecided, since the lowest states are too close to rank with confidence. Only some starts reach its moments, and DFT often gives such a metal moments that the real one lacks, so this one's may not be real.", "In its magnetic order, a distortion shifts atoms by up to 0.01 Å, which is averaged out in the structure that is given."]}, "run_times": {"this_property": ["Our DFT code, r²SCAN single point with Bader charges (12 atoms, 588 k-points, spin-polarised): 2.2 min on 16 vCPUs (AMD EPYC)."]}}